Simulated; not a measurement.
{"material": "amorphous Ge₃₈Sb₂₃Se₃₉", "nominal_atomic_percent": {"Ge": 38.0, "Sb": 23.0, "Se": 39.0}, "how_its_cells_were_made": "A learned potential (a NEP) cooled 6 melts of about 100 atoms (starting temperature 1200 K) at 0.7 K/ps, under 0.3 GPa, and another, PET-MAD, annealed them. VASP, in r²SCAN+rVV10 without spin, then relaxed each glass's atoms and volume at 0 K. The melts were cooled under a load, which was chosen to bring six trial glasses near their measured densities. So fast a quench leaves more disorder than a real glass has, and the composition may really crystallise or unmix.", "cells": 6, "density": {"method": "The volume that VASP's r²SCAN+rVV10 gave after the learned potential's quench.", "known_error": "It was about 4% under the measured density in 32 chalcogenide glasses and films.", "g_per_cm3": 5.08}, "thermal_conductivity": {"method": "Calculated by the harmonic theory of Allen and Feldman, in r²SCAN+rVV10 without spin, by our plane-wave PAW DFT code. That relaxed each cell's atoms again at its volume, to 0.003 eV/Å, and found its force constants by perturbation theory, at 300 eV and Γ. They were interpolated to 4×4×4 wavevectors, with the long-ranged forces of the Born charges. Those forces are left out in cells 1, 2, 5 and 6, where the filled and empty levels at that k-point, which may be a defect's, lie within 0.5 eV, and the levels there are smeared by 0.05 eV. A mode's diffusivity sums its couplings to the others by the heat flux, and we gave that sum's delta function a Gaussian's standard deviation of 0.38 to 0.41 meV, which is four spacings of the lower half of the modes. The modes have Bose–Einstein statistics, and the structure is frozen at every temperature. Anharmonicity, the long free paths of sound waves, any electrons' heat and a film's interfaces are left out.", "known_error": "It usually reads low, and it failed its check on changes. For about 35 chalcogenide glasses and films at room temperature, it gave a median of about 0.75 of the measured value, and 0.6 to 1.15 for eight in ten. Most bulk selenides read about 0.7, as did Ge₂Sb₂Te₅, the best-measured film, while one laboratory's films and two Te-rich glasses mostly read high. It followed the changes among bulk Ge–Ga–Se glasses, but among like tellurides it did worse than assuming none. Other temperatures are unchecked, and many such glasses soften or crystallise below 600 K.", "numerical_tests": "In tests on about ten chalcogenide cells, another k-point moved the value at 300 K by up to 4%, and the recommended 500 eV by about 1% at most. Leaving out the Born charges' forces lowered it by 2 to 6%. VASP's force constants, with our own sum, gave 7% more in one cell. Twice the atoms moved GeSe₂'s by −1 ± 3%.", "cautions": ["Some of these results are doubtful; see the notes after them."], "at_300_k_w_per_m_k": 0.177, "its_standard_error_over_the_cells": 0.005, "by_cell_at_300_k_w_per_m_k": {"1": 0.163, "2": 0.174, "3": 0.171, "4": 0.179, "5": 0.197, "6": 0.177}, "thermal_diffusivity_at_300_k_mm2_per_s": 0.126, "by_temperature_w_per_m_k": {"100 K": 0.161, "150 K": 0.17, "200 K": 0.174, "250 K": 0.176, "300 K": 0.177, "400 K": 0.178, "500 K": 0.178, "600 K": 0.179}, "notes_on_the_results": {"cautions": ["In cells 1 and 6, some interpolated modes away from Γ are imaginary, and are left out."]}}, "minimum_thermal_conductivity": {"method": "Cahill and Pohl's formula, for comparison, with the speeds of sound from Voigt's averages of VASP's r²SCAN+rVV10 elastic constants. For those a learned potential proposed how the ions follow a strain.", "known_error": "It reads high. For about 35 chalcogenides, the value at 300 K was a median 1.3 times the measured one, and 1.1 to 2.1 for eight in ten. Such cells' Young's moduli average about 14% under the measured ones, so the speeds are probably a little low.", "longitudinal_and_transverse_speeds_km_per_s": [2.77, 1.53], "at_300_k_w_per_m_k": 0.34, "at_high_temperature_w_per_m_k": 0.35}, "thermodynamics": {"method": "Our harmonic sums over the same r²SCAN+rVV10 modes of our DFT code, at constant volume.", "known_error": "They weren't checked against measurements. They leave out anharmonicity, expansion, the glass transition and the configurational entropy.", "heat_capacity_j_per_g_k": {"100 K": 0.206, "150 K": 0.243, "200 K": 0.261, "250 K": 0.27, "300 K": 0.275, "400 K": 0.281, "500 K": 0.284, "600 K": 0.285}, "vibrational_entropy_at_300_k_j_per_k_and_mole_of_atoms": 41.2, "zero_point_energy_mev_per_atom": 25.5}, "vibrations": {"method": "Our sums over the same harmonic r²SCAN+rVV10 modes and Allen–Feldman diffusivities of our DFT code, with the cells pooled. A participation ratio is 1 where all atoms share a mode's energy equally.", "known_error": "They weren't checked against measurements. In four cells of various glasses, VASP's wavenumbers agreed within about 5 cm⁻¹ (root mean square). So small a cell describes the lowest band poorly, and overstates a localised mode's participation ratio.", "columns": ["per cent of the modes", "their mean diffusivity in mm²/s", "per cent of the conductivity at 300 K", "their mean participation ratio at Γ", "per cent of the infrared intensity at Γ, by the Born charges of cells 3 and 4"], "by_wavenumber_per_cm": {"0 to 20": [1.4, 0.678, 8.0, 0.21, 0.0], "20 to 40": [7.1, 0.339, 20.1, 0.44, 1.9], "40 to 60": [11.2, 0.25, 23.0, 0.48, 3.3], "60 to 80": [12.4, 0.196, 19.9, 0.48, 5.0], "80 to 100": [10.7, 0.141, 12.3, 0.46, 6.3], "100 to 120": [7.2, 0.096, 5.6, 0.35, 4.3], "120 to 140": [5.0, 0.059, 2.4, 0.24, 5.7], "140 to 160": [6.0, 0.039, 1.9, 0.19, 5.9], "160 to 180": [5.7, 0.033, 1.4, 0.17, 10.7], "180 to 200": [6.5, 0.032, 1.6, 0.17, 10.9], "200 to 220": [7.0, 0.026, 1.4, 0.14, 15.3], "220 to 240": [6.2, 0.02, 0.9, 0.12, 9.4], "240 to 260": [5.7, 0.019, 0.8, 0.13, 9.0], "260 to 280": [5.1, 0.015, 0.6, 0.1, 7.1], "280 to 300": [2.6, 0.008, 0.2, 0.07, 3.9], "300 to 320": [0.4, 0.002, 0.0, 0.04, 1.1]}}, "run_times": ["r²SCAN+rVV10 relaxation, perturbation theory and Allen–Feldman sums in our DFT code, 4 runs (97 to 103 atoms): 815 to 1,111 s each on 16 vCPUs (AMD EPYC).", "r²SCAN+rVV10 relaxation, perturbation theory with a field and Allen–Feldman sums in our DFT code, 2 runs (97 to 103 atoms): 886 to 1,020 s each on 16 vCPUs (AMD EPYC)."]}